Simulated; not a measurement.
{"formula": "Sr2CuRh3O8", "space_group": "Cm", "property": "band gap", "method": {"name": "HSE06, without phonons or spin–orbit coupling", "program": "dft", "known_error": "In our tests on 44 magnetic insulators of 3d metals, HSE06 missed the measured gap, mostly an edge of absorption, by 0.7 eV on average, and was usually too wide."}, "notes": ["Whether the gap is direct is judged in the zone of the magnetic cell, which is twice as large as the crystal's primitive cell and folds its bands.", "An atomic sphere holds only a third to three quarters of a 4d or 5d ion's spin.", "The remaining notes are on the crystal's structure and ground state.", "r²SCAN binds monovalent Cu in oxides too weakly against divalent Cu and the metal, by about 0.1 eV for each Cu atom in our test against measurement. So it makes Cu₂O unstable against CuO and Cu, though the real one is stable.", "r²SCAN can choose the wrong magnetic order, or give one to a crystal that really has none."], "caution": "Some of these results are doubtful; see the notes after them.", "structure": {"cell": {"a": 10.519, "b": 6.346, "c": 7.015, "beta": 125.57}, "sites": [["Sr", "2a", 0, 0, 0], ["Sr", "2a", 0.3608, 0, 0.0935], ["Cu", "2a", 0.5502, 0, 0.6784], ["Rh", "2a", 0.0061, 0, 0.4978], ["Rh", "4b", 0.2561, 0.2515, 0.5023], ["O", "2a", 0.2455, 0, 0.6798], ["O", "2a", 0.2768, 0, 0.3408], ["O", "2a", 0.7313, 0, 0.6678], ["O", "2a", 0.7679, 0, 0.3256], ["O", "4b", 0.0244, 0.2163, 0.3096], ["O", "4b", 0.4998, 0.2809, 0.7022]], "relaxed_in": "r²SCAN", "starting_structure": "a calculated one from the Alexandria database"}, "values": {"band_gap_eV": 0.92, "gap_type": "indirect, but nearly direct", "least_direct_gap_eV": 0.93, "sizes_of_the_largest_moments_within_atomic_spheres_μB": {"Cu": 0.67, "Rh": 0.48, "O": 0.11}}, "ground_state": {"method": "r²SCAN", "program": "dft", "energy_above_hull_meV_per_atom": 82, "band_gap_eV": 0.26, "magnetic_order": "antiferromagnetic"}, "notes_on_the_results": {"notes": ["HSE06 can hold up moments and open a false gap in a compound of a 4d or 5d metal that is really a metal, as many ruthenates and molybdates are.", "The remaining notes are on the crystal's structure and ground state.", "The crystal's relaxation began in space group R3m with 14 atoms in the primitive cell, and didn't keep that symmetry.", "The ground state leaves out spin–orbit coupling, which is strong on Rh, and can change or remove the moments, and with them the order and any gap."]}, "run_times": {"this_property": ["HSE06 single point with band energies, 3 runs (28 atoms, 24 k-points, bands at 5 k-points, spin-polarised): 1.8 to 2.1 min each on 16 vCPUs (AMD EPYC), summing to 6.0 min.", "PBEsol+U single point, 6 runs (28 atoms, 9 k-points, spin-polarised): 13 to 24 s each on 4 vCPUs (AMD EPYC), summing to 1.9 min.", "PBEsol+U search for the lowest filling of the orbitals (28 atoms, 9 k-points, spin-polarised, light settings): 60 s on 4 vCPUs (AMD EPYC).", "Together these used 1.8 vCPU-hours."]}}